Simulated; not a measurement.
{"material": "amorphous Ta₇₈Nb₁₂Hf₁₀ oxide", "nominal_atomic_percent": {"Hf": 2.9, "Nb": 3.48, "O": 71.01, "Ta": 22.61}, "how_its_cells_were_made": "The learned potential PET-MAD-S 1.6 cooled 6 melts of about 100 atoms (starting temperature 4300 to 4500 K) at 95 to 99 K/ps, with its pressure corrected to DFT's, to 45% of their starting temperature, and then to 300 K in a few ps. VASP, in r²SCAN+rVV10 without spin, then relaxed each glass's atoms and volume at 0 K. Springs kept the hot anions from pairing. So fast a quench leaves more disorder than a real glass has, and the composition may really crystallise or unmix.", "cells": 6, "density": {"method": "The volume that VASP's r²SCAN+rVV10 gave after the learned potential's quench.", "known_error": "It was 4% from the measured density (root mean square) in 45 oxide glasses and dense films.", "g_per_cm3": 7.16}, "thermal_conductivity": {"method": "Calculated by the harmonic theory of Allen and Feldman, in r²SCAN+rVV10 without spin, by our plane-wave PAW DFT code. That relaxed each cell's atoms again at its volume, to 0.003 eV/Å, and found its force constants by perturbation theory, at 500 eV and Γ. They were interpolated to 4×4×4 wavevectors, with the long-ranged forces of the Born charges. A mode's diffusivity sums its couplings to the others by the heat flux, and we gave that sum's delta function a Gaussian's standard deviation of 1.1 meV, which is four spacings of the lower half of the modes. The modes have Bose–Einstein statistics, and the structure is frozen at every temperature. Anharmonicity, the long free paths of sound waves, any electrons' heat and a film's interfaces are left out.", "known_error": "It usually reads low, and it failed its check on films. For about 55 bulk oxide glasses at room temperature, it gave a median 0.8 of the measured value, and 0.65 to 1.1 for eight in ten. About a quarter of those were measured as diffusivities, which we multiplied by our own heat capacities. For 19 oxide and nitride films the median was 0.8 too, but that range was 0.5 to 1.6, and it predicted the changes between one laboratory's films no better than assuming none. In–Zn and In–Ga–Zn oxides read 0.45 to 0.75, and no oxide of Hf or Zr could be checked. Other temperatures are nearly unchecked, and the cold values can be much lower still, as Si₃N₄'s was at 100 K.", "numerical_tests": "In tests on three to fourteen oxide cells each, other k-points, a higher cutoff or HSE06 moved the value at 300 K by under 2%. Twice the atoms moved Al₂O₃'s by 2%, and SiO₂'s by −1 ± 8%. VASP's force constants, with our own sum, agreed within 3% in two cells.", "cautions": ["Some of these results are doubtful; see the notes after them."], "at_300_k_w_per_m_k": 0.673, "its_standard_error_over_the_cells": 0.03, "by_cell_at_300_k_w_per_m_k": {"1": 0.627, "2": 0.646, "3": 0.616, "4": 0.655, "5": 0.788, "6": 0.706}, "thermal_diffusivity_at_300_k_mm2_per_s": 0.309, "by_temperature_w_per_m_k": {"100 K": 0.357, "150 K": 0.477, "200 K": 0.563, "250 K": 0.626, "300 K": 0.673, "400 K": 0.736, "500 K": 0.772, "600 K": 0.795}, "notes_on_the_results": {"cautions": ["In cell 4, some interpolated modes away from Γ are imaginary, and are left out."]}}, "minimum_thermal_conductivity": {"method": "Cahill and Pohl's formula, for comparison, with the speeds of sound from Voigt's averages of VASP's r²SCAN+rVV10 elastic constants. For those a learned potential proposed how the ions follow a strain.", "known_error": "For about 75 oxides and nitrides, the value at 300 K was a median 1.0 times the measured one, and 0.7 to 1.6 for eight in ten. Such cells' Young's moduli average about a fifth under the measured ones, so the speeds are probably a tenth low.", "longitudinal_and_transverse_speeds_km_per_s": [4.01, 2.2], "at_300_k_w_per_m_k": 0.75, "at_high_temperature_w_per_m_k": 0.8}, "thermodynamics": {"method": "Our harmonic sums over the same r²SCAN+rVV10 modes of our DFT code, at constant volume.", "known_error": "They weren't checked against measurements. They leave out anharmonicity, expansion, the glass transition and the configurational entropy.", "heat_capacity_j_per_g_k": {"100 K": 0.133, "150 K": 0.194, "200 K": 0.242, "250 K": 0.277, "300 K": 0.304, "400 K": 0.34, "500 K": 0.362, "600 K": 0.375}, "vibrational_entropy_at_300_k_j_per_k_and_mole_of_atoms": 20.5, "zero_point_energy_mev_per_atom": 71.3}, "vibrations": {"method": "Our sums over the same harmonic r²SCAN+rVV10 modes and Allen–Feldman diffusivities of our DFT code, with the cells pooled. A participation ratio is 1 where all atoms share a mode's energy equally.", "known_error": "They weren't checked against measurements. In four cells of various glasses, VASP's wavenumbers agreed within about 5 cm⁻¹ (root mean square). So small a cell describes the lowest band poorly, and overstates a localised mode's participation ratio.", "columns": ["per cent of the modes", "their mean diffusivity in mm²/s", "per cent of the conductivity at 300 K", "their mean participation ratio at Γ", "per cent of the infrared intensity at Γ, by the Born charges of every cell"], "by_wavenumber_per_cm": {"0 to 100": [11.2, 0.511, 24.8, 0.26, 0.7], "100 to 200": [17.9, 0.329, 24.7, 0.35, 4.6], "200 to 300": [16.3, 0.286, 18.3, 0.39, 11.8], "300 to 400": [13.8, 0.274, 13.2, 0.35, 14.2], "400 to 500": [11.9, 0.198, 7.2, 0.25, 11.1], "500 to 600": [7.3, 0.18, 3.3, 0.17, 16.9], "600 to 700": [8.4, 0.233, 4.0, 0.21, 24.2], "700 to 800": [4.2, 0.225, 1.6, 0.17, 10.0], "800 to 900": [3.8, 0.398, 1.9, 0.23, 4.0], "900 to 1000": [4.5, 0.196, 0.9, 0.15, 2.3], "1000 to 1100": [0.6, 0.043, 0.0, 0.07, 0.2]}}, "dielectric_response": {"method": "Perturbation theory in r²SCAN+rVV10 by our DFT code, on a shifted 2×2×2 mesh, with the ions' part from the harmonic modes at Γ. One soft mode can dominate that part in a cell, so these are medians over every cell.", "known_error": "These weren't themselves checked against measurements. In 356 oxide cells both constants were a median 2% above those of a method in VASP, whose static constant erred by about 25% against measured oxides. That one was 1.6 to 1.8 times too high for five of nine films with much La or Zr, and only 0.4 to 0.6 of the four highest measured constants, those of Nb₂O₅, SrTa₂O₆, LaLuO₃ and a bismuth borate.", "electronic_dielectric_constant": 4.24, "static_dielectric_constant": 19.5, "mean_born_charges_e": {"Hf": 5.55, "Nb": 5.69, "O": -2.47, "Ta": 6.18}}, "run_times": ["r²SCAN+rVV10 relaxation, perturbation theory with a field and Allen–Feldman sums in our DFT code, 6 runs (97 to 100 atoms): 572 to 655 s each on 16 vCPUs (AMD EPYC)."]}